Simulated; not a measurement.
{"formula": "HfZrPd2Cu2Al2", "space_group": "P-4m2", "property": "electric field gradients and quadrupole couplings", "method": {"name": "r²SCAN", "program": "our DFT code", "known_error": "In our tests on 74 crystals, 83 quadrupole couplings of various elements lay typically 10% from the measured ones, and within 25% four times in five, though small ones can be far off."}, "notes": ["The gradients are for atoms at rest. Vzz is the tensor's principal value of largest size. A coupling is the size of eQVzz/h, for the isotope's tabulated quadrupole moment Q (Stone, IAEA, INDC(NDS)-0833, 2021). A site's number counts its element's sites in the structure's order.", "Spin–orbit coupling is left out, which can move the gradients at and beside Hf. In our tests it moved some heavy elements' by next to nothing, and Bi's in Bi₂Se₃ by over half.", "The gradient at Pd is what is left of large parts that cancel. In our repeats of gradients over 0.3 × 10²¹ V/m² that passed our other checks, our DFT code's and VASP's sizes differed by over a quarter at 3 of 36 sites of Pd and 12 of 55 of Pt."], "caution": "Some of these results are doubtful; see the notes after them.", "structure": {"cell": {"a": 4.456, "c": 6.312}, "sites": [["Hf", "1a", 0, 0, 0], ["Zr", "1c", 0.5, 0.5, 0.5], ["Pd", "2g", 0, 0.5, 0.2457], ["Cu", "2g", 0, 0.5, 0.7548], ["Al", "1b", 0.5, 0.5, 0], ["Al", "1d", 0, 0, 0.5]], "relaxed_in": "r²SCAN", "starting_structure": "a calculated one from the Open Quantum Materials Database"}, "values": {"sites": {"Hf": {"Vzz_1e21_V_per_m2": 1.48, "asymmetry": 0.0, "isotope": "177Hf", "quadrupole_coupling_size_MHz": 121, "highest_NQR_line_MHz": 25.9}, "Zr": {"Vzz_1e21_V_per_m2": -0.47, "asymmetry": 0.0, "isotope": "91Zr", "quadrupole_coupling_size_MHz": 2.0, "highest_NQR_line_MHz": 0.601}, "Pd": {"Vzz_1e21_V_per_m2": 0.39, "asymmetry": 0.83, "isotope": "105Pd", "quadrupole_coupling_size_MHz": 6.2, "highest_NQR_line_MHz": 1.69}, "Cu": {"Vzz_1e21_V_per_m2": 0.38, "asymmetry": 0.89, "Vzz_axis": "at right angles to c", "isotope": "63Cu", "quadrupole_coupling_size_MHz": 2.05, "highest_NQR_line_MHz": 1.15}, "Al1": {"Vzz_1e21_V_per_m2": -0.16, "asymmetry": 0.0, "isotope": "27Al", "quadrupole_coupling_size_MHz": 0.574, "highest_NQR_line_MHz": 0.172}, "Al2": {"Vzz_1e21_V_per_m2": 0.2, "asymmetry": 0.0, "isotope": "27Al", "quadrupole_coupling_size_MHz": 0.697, "highest_NQR_line_MHz": 0.209}}}, "ground_state": {"method": "r²SCAN", "program": "our DFT code", "energy_above_hull_meV_per_atom": 18, "magnetic_order": "none"}, "notes_on_the_results": {"notes": ["By Löwdin's projections, Cu's d orbitals hold 9.69 electrons, and dxy + dx²−y² − (dxz + dyz)/2 − dz² is +0.01, with z along the axis of Vzz. These counts move charge from anions to cations, so they compare only between sites with like neighbours, and to about 0.03 electron. A positive imbalance makes Vzz more positive, but uneven p orbitals, which aren't counted, often outweigh it.", "At Hf, Zr, Pd, Al1 and Al2, a coarser mesh of k-points may change the gradient by up to a quarter, or by 0.04 × 10²¹ V/m² where it is small.", "Where the asymmetry is near 1, Vzz's sign and axis say little."]}, "run_times": {"this_property": ["Our DFT code, r²SCAN single point with electric field gradients (8 atoms, 2,916 k-points): 28 s on 16 vCPUs (AMD EPYC).", "Our DFT code, r²SCAN single point with electric field gradients (8 atoms, 1,372 k-points): 59 s on 4 vCPUs (AMD EPYC).", "Our DFT code, r²SCAN single point (8 atoms, 720 k-points): 28 s on 4 vCPUs (AMD EPYC).", "Together these used 13 vCPU-minutes."]}}